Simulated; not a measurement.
{"formula": "GdAlCl6", "space_group": "C2", "property": "relaxed structure and formation energy", "method": {"name": "r²SCAN+rVV10", "program": "dft", "known_error": "On layered crystals in our tests, it missed measured formation enthalpies by 0.08 eV per atom and volumes by 1.9% on average. Its competing phases and elements may have used any of our builds. Put on one zero, their energies agreed within 0.13 meV per atom in nine of ten, but about one magnetic run in fifty ended in another state."}, "notes": ["A learned potential took the relaxation's first steps, and DFT finished it. No distortion of lower symmetry was looked for, except any that an order of spins or orbitals brings, so the crystal may be unstable against one.", "The hull is built from a list of measured and predicted phases of these elements, in the same method. Most of those were relaxed by a learned potential and then loosely by DFT, which in a few left the potential's cell as it was.", "A label such as Cl1 counts that element's sites, in the structure's order.", "Through its 6 Cl, Gd shares edges with 3 Al. Through its 6 Cl, Al shares edges with 3 Gd.", "The formation energy is relative to ferromagnetic hcp Gd, fcc Al and Cl₂ molecules.", "Our list of phases has no other structure of this formula, so none was compared.", "The gap of a halide in r²SCAN+rVV10 is typically 25 to 35% too narrow, by our tests.", "r²SCAN+rVV10 can choose the wrong magnetic order, or give one to a crystal that really has none."], "caution": "Some of these results are doubtful; see the notes after them.", "values": {"formation_energy_eV_per_atom": -2.217, "energy_above_hull_meV_per_atom": 56, "cohesive_energy_eV_per_atom": 4.21, "band_gap_eV": 3.97, "gap_is_direct": false, "least_direct_gap_eV": 4.07, "density_g_per_cm3": 3.14, "volume_Å3_per_atom": 26.24, "magnetic_order": "ferromagnetic", "kind_of_order_is_decided_in_this_method": false, "net_moment_μB_per_formula_unit": 7.0, "dimensions_of_bonding": 2, "is_polar": true, "nearest_neighbours_Å": {"Al–Cl": 2.32, "Gd–Cl": 2.67}, "neighbours": {"Gd": "6 Cl (4 at 2.67 and 2 at 2.68 Å) [GdCl₆ octahedron, angles 77 to 97°]", "Al": "6 Cl (2 at 2.32, 2 at 2.34 and 2 at 2.35 Å) [AlCl₆ octahedron]", "Cl1": "1 Al at 2.32 Å and 1 Gd at 2.67 Å", "Cl2": "1 Al at 2.34 Å and 1 Gd at 2.67 Å", "Cl3": "1 Al at 2.35 Å and 1 Gd at 2.68 Å"}, "shortest_distances_of_other_pairs_Å": {"Gd–Al": 3.72}, "lowest_mixture_of_other_formulas": [{"formula": "AlCl3", "space_group": "C2/m", "share_of_atoms": 0.5, "formation_energy_eV_per_atom": -1.856, "structure_is_from": "the Materials Project"}, {"formula": "GdCl3", "space_group": "P6_3/m", "share_of_atoms": 0.5, "formation_energy_eV_per_atom": -2.69, "structure_is_from": "the Materials Project"}], "energy_above_that_mixture_meV_per_atom": 56}, "structure": {"cell": {"a": 6.464, "b": 11.224, "c": 6.179, "beta": 110.53}, "sites": [["Gd", "2a", 0, 0, 0], ["Al", "2a", 0, 0.6686, 0], ["Cl", "4c", 0.2172, 0.6682, 0.7699], ["Cl", "4c", 0.2222, 0.815, 0.242], ["Cl", "4c", 0.2269, 0.522, 0.2389]], "relaxed_in": "r²SCAN+rVV10", "before_relaxation": {"source": "a calculated one from the Open Quantum Materials Database", "space_group": "C2", "cell": {"a": 6.486, "b": 11.252, "c": 6.384, "beta": 110.03}, "sites": [["Gd", "2a", 0, 0, 0], ["Al", "2a", 0, 0.6685, 0], ["Cl", "4c", 0.2171, 0.6659, 0.7731], ["Cl", "4c", 0.2199, 0.8154, 0.2323], ["Cl", "4c", 0.2272, 0.5226, 0.2314]]}}, "notes_on_the_results": {"notes": ["The lowest orders that were compared lie within 1 meV per magnetic atom of each other, so in this method the crystal would order only below about 10 K, if at all, unless other pairs of spins couple more strongly.", "The strongest bonds, judged by their lengths, form layers, and the shortest contact between those is Cl–Cl at 3.53 Å.", "The magnetic order is undecided, since the lowest states are too close to rank with confidence.", "The band gap runs from the top of the valence bands at Γ in the majority spin to the bottom of the conduction bands at the zone-boundary point k = (0, 0, 0.5) in the other. The least direct gap within one spin lies at the zone-boundary point k = (0, 1, 0). Here k is in the reciprocal axes of the conventional cell."]}, "run_times": {"relaxation_and_ground_state": ["The learned potential PET-OMat, first guess at the structure, which DFT may not use (8 atoms): 8 s on 4 vCPUs (AMD EPYC).", "r²SCAN+rVV10 single point, 8 runs (spin-polarised): from 8 s (8 atoms, 36 k-points) to 19 s (16 atoms, 20 k-points, light settings) on 4 vCPUs, summing to 1.7 min.", "r²SCAN+rVV10 single point, 2 runs (16 atoms, spin-polarised, light settings): 4 s (18 k-points) and 5 s (24 k-points) on 16 vCPUs (AMD EPYC).", "r²SCAN+rVV10 relaxation, 4 runs (spin-polarised): from 4 s (8 atoms, 40 k-points, 2 steps) to 18 s (8 atoms, 192 k-points, 2 steps) on 16 vCPUs, summing to 48 s.", "r²SCAN+rVV10 single point with band energies, 2 runs (8 atoms, 192 k-points, spin-polarised): 22 s (bands at 35 k-points) and 27 s (bands at 113 k-points) on 16 vCPUs (Intel Xeon).", "Together these used 35 vCPU-minutes."]}}